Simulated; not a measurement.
{"formula": "Li2Sr2ZrS5", "space_group": "C2/m", "property": "relaxed structure and formation energy", "method": {"name": "r²SCAN", "program": "dft", "known_error": "On compounds other than oxides and halides in our tests, it missed measured formation enthalpies by 0.06 eV per atom and volumes by 1.6% on average. Its competing phases and elements may have used any of our builds. Put on one zero, their energies agreed within 0.13 meV per atom in nine of ten, but about one magnetic run in fifty ended in another state."}, "notes": ["The hull is built from a list of measured and predicted phases of these elements, in the same method. Most of those were relaxed by a learned potential and then loosely by DFT, which in a few left the potential's cell as it was.", "In our tests the cohesive energies of 22 transition metals missed by 0.4 eV per atom on average, and a compound carries its elements' errors in proportion.", "A label such as S1 counts that element's sites, in the structure's order.", "Our list of phases has no other structure of this formula, so none was compared.", "The gap in r²SCAN is typically 20 to 30% too narrow, by our tests."], "values": {"formation_energy_eV_per_atom": -2.0, "energy_above_hull_meV_per_atom": 25, "cohesive_energy_eV_per_atom": 4.72, "band_gap_eV": 1.18, "gap_is_direct": false, "least_direct_gap_eV": 1.5, "density_g_per_cm3": 3.38, "volume_Å3_per_atom": 21.63, "magnetic_order": "none", "dimensions_of_bonding": 3, "is_polar": false, "nearest_neighbours_Å": {"Li–S": 2.36, "Zr–S": 2.53, "Sr–S": 2.95}, "neighbours": {"Li": "4 S (1 at 2.36, 2 at 2.40 and 1 at 2.61 Å) [LiS₄, with angles of 94, 97, 109 and 124°]", "Sr": "7 S at 2.95 to 3.19 Å", "Zr": "6 S (2 at 2.53 and 4 at 2.64 Å) [ZrS₆ octahedron, angles 84 to 96°]", "S1": "2 Li at 2.36 Å (180° apart) and 4 Sr at 2.95 Å", "S2": "2 Li at 2.40 Å, 1 Zr at 2.53 Å and 2 Sr at 3.00 Å", "S3": "1 Li at 2.61 Å, 2 Zr at 2.64 Å and 3 Sr (1 at 3.12 and 2 at 3.19 Å)"}, "shortest_distances_of_other_pairs_Å": {"Li–Zr": 3.52, "Li–Sr": 3.62, "Li–Li": 3.91, "Sr–Sr": 3.91, "Zr–Zr": 3.91}, "lowest_mixture_of_other_formulas": [{"formula": "Li2ZrS3", "space_group": "C2/m", "share_of_atoms": 0.6, "formation_energy_eV_per_atom": -1.732, "structure_is_by_analogy": true}, {"formula": "SrS", "space_group": "Fm-3m", "share_of_atoms": 0.4, "formation_energy_eV_per_atom": -2.464, "structure_is_from": "the Materials Project"}], "energy_above_that_mixture_meV_per_atom": 25}, "structure": {"cell": {"a": 13.219, "b": 3.91, "c": 9.733, "beta": 120.7}, "sites": [["Li", "4i", 0.409, 0, 0.6553], ["Sr", "4i", 0.1678, 0, 0.7313], ["Zr", "2a", 0, 0, 0], ["S", "2d", 0, 0.5, 0.5], ["S", "4i", 0.1678, 0, 0.2872], ["S", "4i", 0.3976, 0, 0.066]], "relaxed_in": "r²SCAN", "before_relaxation": {"source": "a calculated one, made by putting other elements into a structure from the Materials Project or the Crystallography Open Database and relaxing it with the learned potential PET-OMat", "space_group": "C2/m", "cell": {"a": 13.263, "b": 3.907, "c": 9.763, "beta": 120.48}, "sites": [["Li", "4i", 0.4142, 0, 0.6626], ["Sr", "4i", 0.1693, 0, 0.7299], ["Zr", "2a", 0, 0, 0], ["S", "2d", 0, 0.5, 0.5], ["S", "4i", 0.1664, 0, 0.2866], ["S", "4i", 0.3973, 0, 0.0652]]}}, "notes_on_the_results": {"notes": ["DFT reaches this structure both by itself and after a learned potential has taken the relaxation's first steps. No distortion of lower symmetry was looked for, except any that an order of spins or orbitals brings, so the crystal may be unstable against one.", "Through its 4 S, Li shares edges with 3 Sr and 2 Zr, and corners with 3 Li (Li–S–Li 109 to 180°) and 5 Sr. Through its 7 S, Sr shares faces with 2 Sr, edges with 3 Li, 3 Sr and 3 Zr, and corners with 5 Li, 2 Sr and 2 Zr. Through its 6 S, Zr shares edges with 4 Li, 6 Sr and 2 Zr, and corners with 4 Sr.", "The formation energy is relative to bcc Li, fcc Sr (ferromagnetic in r²SCAN, unlike the real metal; the moments lower that metal by about 8 meV per Sr atom), ω-Zr (lower in r²SCAN than its usual form) and orthorhombic S₈.", "No moments survive from a start with parallel spins.", "The band gap is indirect, from Γ to the zone-boundary point k = (1, 0, 0). The least direct gap lies at Γ. Here k is in the reciprocal axes of the conventional cell."]}, "run_times": {"relaxation_and_ground_state": ["The learned potential PET-MAD, first guess at the structure, which DFT may not use (10 atoms): 11 s on 4 vCPUs (AMD EPYC).", "r²SCAN single point, 3 runs (10 atoms): from 10 s (48 k-points, spin-polarised) to 17 s (200 k-points) on 4 vCPUs (Intel Xeon), summing to 41 s.", "r²SCAN relaxation, 2 runs (10 atoms): 10 s (30 k-points, 4 steps) and 21 s (48 k-points, 7 steps) on 4 vCPUs (Intel Xeon).", "r²SCAN single point with band energies, 2 runs (10 atoms, 48 k-points): 9 s (bands at 11 k-points) and 17 s (bands at 89 k-points) on 4 vCPUs (Intel Xeon).", "Together these used 7.3 vCPU-minutes."]}}